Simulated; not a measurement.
{"formula": "InGaP2", "space_group": "R3m", "property": "point defect", "of": {"defect": "Si on Ga's site"}, "method": {"name": "DD-RSH-CAM supercell at one k-point, with the atoms held where r²SCAN left them after a search in PBEsol, and corrected for its size", "program": "VASP 6.6.1, with our DFT code for the band gap and the permittivities, and pydefect 0.10.1 for the correction", "known_error": "Seventeen donors' levels were 0.19 eV from measured ones on average, but the six deeper than 0.1 eV were 0.4 off and the worst 1.7."}, "notes": ["Charges from +1 to −1 were calculated, in a supercell of 48 atoms whose images lie 10.6 Å apart. There, at one mean-value k-point, away from Γ, VASP relaxed twelve defect structures with PBEsol, and then, with r²SCAN, the best at each charge that the defect held. A relaxation stops, often at its first step in the second functional, once it is predicted to gain under 4 meV more in the first or 8 meV in the second, and that gain is counted. One that runs out of steps may have up to 50 meV left. The size correction (after Kumagai and Oba) uses a static permittivity of 12.2 to 12.4 by axis.", "Only the nearest neighbours are listed, so longer bonds may be left out.", "A shallow level's depth isn't the hybrid's own, since the model takes its mass and permittivity from the study in r²SCAN."], "caution": "The crystal's structure or ground state is in some doubt; see the notes after the results.", "values": {"host_band_gap_eV": 1.56, "stable_charges": [1, 0], "transition_levels": [{"charges": "+1/0", "above_valence_band_eV": 1.55, "below_conduction_band_eV": 0.01, "kind": "shallow donor"}]}, "structure": {"cell": {"a": 4.014, "c": 19.761}, "sites": [["In", "3a", 0, 0, 0], ["Ga", "3a", 0, 0, 0.4997], ["P", "3a", 0, 0, 0.1293], ["P", "3a", 0, 0, 0.6187]], "relaxed_in": "r²SCAN", "starting_structure": "a calculated one from the Materials Project"}, "ground_state": {"method": "r²SCAN", "program": "our DFT code", "energy_above_hull_meV_per_atom": 42, "magnetic_order": "none"}, "notes_on_the_results": {"notes": ["VASP then ran DD-RSH-CAM on two of the defect's structures and on the perfect cell, with the atoms held. Those are the states that were stable in r²SCAN or might become so, and the hybrid hasn't tested any other charge. The valence-band top is the perfect cell's highest level, moved by r²SCAN's step from its k-point to the true top, and the gap of 1.6 eV is DD-RSH-CAM's by our DFT code. DD-RSH-CAM's share of exact exchange falls from 100% at short range to 10% at long range, which is the inverse of the crystal's electronic permittivity, and is half way between at 0.4 Å.", "As the Fermi level rises through the gap, the defect's charge goes from +1 to 0. (+1/0) is shallow: no deeper state of its electron was found, and a hydrogen-like model with a calculated band mass of 0.13 free-electron masses binds it by roughly 0.012 eV. No negative state was found to be stable in the gap.", "Counting from the valence-band top, the study from r²SCAN's energies, in HSE06's gap of 1.5 eV, has (+1/0) shallow, about 0.012 eV from the conduction-band bottom by a hydrogen-like model.", "At a charge of +1, it has 4 P at 2.26 to 2.35 Å, where Ga had 4 P at 2.35 to 2.43 Å.", "The remaining notes are on the crystal's structure and ground state.", "Another structure of this formula, one from Alexandria in space group I-42d, lies 30 meV per atom below the crystal.", "At its size, the gap in r²SCAN is typically 20 to 40% too narrow, by our tests, and can be under half the real one."]}, "run_times": {"this_property": ["Our DFT code, r²SCAN DFPT permittivity and Born charges with their ground state (4 atoms, 256 k-points, 864-point k-mesh for the density and further k-points of its own for the field's response): 76 s on 4 vCPUs (Intel Xeon 6975P-C).", "Our DFT code, RPA@r²SCAN dielectric matrix at one q-point with its ground state (4 atoms, 4 k-points, 825 empty bands, 150 eV screening cutoff): 4 s on 4 vCPUs (AMD EPYC).", "Our DFT code, DD-RSH-CAM single point (4 atoms, 196 k-points): 13 s on 16 vCPUs (AMD EPYC).", "Our DFT code, DD-RSH-CAM's screened stand-in single point with band energies (4 atoms, 196 k-points, bands at 1 k-point): 40 s on 16 vCPUs (Intel Xeon).", "Our DFT code, r²SCAN single point (4 atoms, 108 k-points): 6 s on 4 vCPUs (AMD EPYC).", "Our DFT code, HSE06 single point with band energies (4 atoms, 196 k-points, bands at 1 k-point): 26 s on 16 vCPUs (AMD EPYC).", "Our DFT code, r²SCAN single point with band energies (4 atoms, 196 k-points, bands at 4 k-points): 5 s on 4 vCPUs (AMD EPYC).", "Our DFT code, r²SCAN DFPT Γ-point phonons, permittivity and Born charges with their ground state (4 atoms, 256 k-points, 864-point k-mesh for the density and further k-points of its own for the field's response): 25 s on 16 vCPUs (AMD EPYC).", "pydefect, finite-size charge corrections, 12 runs: 2 to 3 s each on 4 vCPUs, summing to 28 s.", "Its runs, timed or not, include those on the perfect crystal, and the semilocal search for the defect's structures."]}}